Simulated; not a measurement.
{"formula": "Na2UTe2O10", "space_group": "C2/m", "property": "Seebeck coefficient against doping and temperature", "of": {"carriers": "holes"}, "method": {"name": "Boltzmann equation at a constant relaxation time, on r²SCAN's bands with spin–orbit coupling", "program": "The DFT code and BoltzTraP2 26.3.1", "known_error": "In our only tests with gaps over 1 eV in r²SCAN, on three oxides and TiCoSb, whose gaps reach 2.2 eV, it fell short of all 14 measured coefficients, typically by a third. Our checks add no k-points between the lines that a note describes, so a value can occasionally be off by several times what they show, above all where many bands cross near an edge, as in a supercell."}, "notes": ["Each mass is that of one parabolic band with as many holes and the same conductivity or Seebeck coefficient.", "The values without an axis are for grains of all orientations side by side. In so low a symmetry the axes are the conductivity's principal ones, which are found anew at each doping and temperature.", "While one sign of carrier conducts, the coefficient depends on how the relaxation time changes with energy, and not on its length. The second set of values has scattering in proportion to the density of states, which in doped crystals missed measurements by more, nearly always falling short, and sometimes had the wrong sign.", "Doping only moves the Fermi level in the static crystal's bands, which is crude at 10²¹ per cm³. Phonon drag and polarons are left out, and whether the crystal can be so doped or so heated isn't calculated.", "The remaining notes are on the crystal's structure and ground state.", "Where empty 5f levels set the gap, that in r²SCAN can be far narrower than a hybrid functional's, and we haven't tested it against measurement.", "With spin–orbit coupling a gap in r²SCAN is usually too narrow, so it needn't be nearer the real one than the gap without."], "caution": "Some of these results are doubtful; see the notes after them.", "values": {"net_doping_per_cm3": [1e+18, 1e+19, 1e+20, 1e+21], "seebeck_coefficient_microvolt_per_K": {"300 K": [735, 536, 340, 156], "600 K": [811, 612, 414, 218], "900 K": [848, 649, 451, 254]}, "seebeck_coefficient_with_scattering_by_density_of_states_microvolt_per_K": {"300 K": [685, 487, 289, 95], "600 K": [764, 566, 368, 173], "900 K": [812, 614, 415, 219]}, "seebeck_coefficient_by_axis_microvolt_per_K": {"best conducting": {"300 K": [722, 523, 326, 140], "600 K": [788, 590, 392, 194], "900 K": [869, 670, 472, 274]}, "second": {"300 K": [753, 555, 358, 176], "600 K": [831, 633, 435, 239], "900 K": [818, 620, 421, 222]}, "third": {"300 K": [743, 545, 348, 169], "600 K": [831, 632, 434, 240], "900 K": [872, 673, 475, 278]}}, "conductivity_over_relaxation_time_1e18_per_ohm_m_s": {"300 K": [0.0044, 0.044, 0.44, 3.8], "600 K": [0.0028, 0.028, 0.28, 2.5], "900 K": [0.002, 0.02, 0.2, 1.9]}, "conductivity_over_relaxation_time_by_axis_1e18_per_ohm_m_s": {"best conducting": {"300 K": [0.0073, 0.073, 0.71, 5.9], "600 K": [0.004, 0.04, 0.39, 3.5], "900 K": [0.0026, 0.026, 0.26, 2.5]}, "second": {"300 K": [0.0044, 0.044, 0.44, 4.1], "600 K": [0.0033, 0.033, 0.33, 3.1], "900 K": [0.0025, 0.025, 0.25, 2.3]}, "third": {"300 K": [0.0016, 0.016, 0.15, 1.4], "600 K": [0.0011, 0.011, 0.11, 1.0], "900 K": [0.00088, 0.0088, 0.088, 0.85]}}, "fermi_level_below_the_valence_band_top_eV": {"300 K": [-0.16, -0.11, -0.04, 0.03], "600 K": [-0.39, -0.27, -0.15, -0.02], "900 K": [-0.63, -0.46, -0.28, -0.09]}, "conductivity_mass_in_electron_masses": {"300 K": [6.4, 6.4, 6.5, 7.4], "600 K": [10, 10, 10, 11], "900 K": [14, 14, 14, 15]}, "seebeck_mass_in_electron_masses": {"300 K": [6.5, 6.5, 6.5, 6.5], "600 K": [5.8, 5.8, 5.8, 5.6], "900 K": [5.2, 5.2, 5.2, 5.0]}, "highest_power_factor_over_relaxation_time_1e10_W_per_m_K2_s": {"300 K": 9.3, "600 K": 12, "900 K": 12}, "doping_at_that_power_factor_per_cm3": {"300 K": 9e+20, "600 K": 1e+21, "900 K": 1e+21}, "seebeck_coefficient_at_that_power_factor_microvolt_per_K": {"300 K": 165, "600 K": 218, "900 K": 254}, "gap_of_these_bands_eV": 2.19}, "structure": {"cell": {"a": 12.559, "b": 3.894, "c": 8.565, "beta": 91.88}, "sites": [["Na", "4i", 0.282, 0, 0.2128], ["U", "2a", 0, 0, 0], ["Te", "4i", 0.4337, 0, 0.6477], ["O", "4i", 0.0486, 0, 0.3109], ["O", "4i", 0.1435, 0, 0.9816], ["O", "4i", 0.2943, 0, 0.693], ["O", "4i", 0.416, 0, 0.422], ["O", "4i", 0.4997, 0, 0.8544]], "relaxed_in": "r²SCAN", "starting_structure": "a calculated one from the Open Quantum Materials Database"}, "ground_state": {"method": "r²SCAN", "program": "dft", "energy_above_hull_meV_per_atom": 28, "magnetic_order": "none"}, "notes_on_the_results": {"notes": ["Those differ slightly, which adds to the error of any difference between the runs, and can by itself fail a check.", "The holes are so heavy that they may hop rather than move in bands, which the calculation assumes.", "The bands have a gap of 2.19 eV, against a gap of 2.41 eV without spin–orbit coupling. r²SCAN puts empty f bands too low and filled ones too high, so these results would be unreliable if the narrow f bands of U lay near a band edge, which this calculation doesn't tell.", "Within 0.3 eV of their top, the valence bands have maxima at the zone-boundary point k = (0, 0, 0.5) (one valley), at the zone-boundary point k = (0.5, 0.5, −0.5) (one valley, 0.07 eV lower), at the zone-boundary point k = (0.5, 0.5, −0.5) (one valley, 0.12 eV lower), at a point near k = (0.99, 0.34, 0) (2 valleys, 0.23 eV lower) and further off at other points. Here k is in the reciprocal axes of the conventional cell. Valleys with a barrier of under 15 meV between them count as one. Where two bands cross, the interpolation can make the crossing look like a valley.", "The sums count the calculated bands' states within 1.2 eV of the band edges, with BoltzTraP2's limit on the Fermi function's argument (fd._FD_XMAX) set to 60. For the second set, our script finds the mean squared velocity at each energy in bins of 0.005 meV, on up to eight randomly shifted k-meshes.", "BoltzTraP2 interpolated the bands from 886 k-points that symmetry leaves distinct, and misses further points near the edges by about 1 meV. The crystal's lattice planes lie up to 8.6 Å apart, so each k-point near a band edge was put on a line of 16 across the zone, at right angles to those planes. As a check, the sums were repeated with lines of half as many, and with a Fourier series that is smoother from one line to the next, each time with other random shifts. That changes the given tables of Seebeck coefficients and conductivities by 1% or less, with a coefficient's size taken as at least 86 μV/K and at most 500.", "The highest power factor is sought among the dopings of 10¹⁷ to 10²¹ per cm³ that give the coefficient the carriers' own sign, and leave the Fermi level within 0.5 eV of the gap. At 600 and 900 K it is still rising at one of those limits."]}, "run_times": {"this_property": ["r²SCAN+SOC single point with band energies, 2 runs (15 atoms, 48 k-points): 9 s (bands at 40 k-points) and 29 s (bands at 58 k-points) on 16 vCPUs.", "r²SCAN+SOC single point with band energies, 4 runs (15 atoms, 48 k-points): from 5.5 min to 7.1 min (both of those: bands at 209 k-points) on 16 vCPUs (Intel Xeon), summing to 25 min.", "BoltzTraP2, band interpolation and Boltzmann transport, 3 runs (15 atoms, 12 bands): from 18 s (446 irreducible k-points) to 27 s (886 irreducible k-points) on 4 vCPUs (AMD EPYC), summing to 67 s.", "BoltzTraP2, band interpolation and search for valleys (15 atoms, 12 bands, 58 irreducible k-points): 2 s on 4 vCPUs (AMD EPYC).", "Together these used 6.9 vCPU-hours."]}}